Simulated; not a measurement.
{"formula": "Ba3FeRu2O9", "space_group": "P6_3mc", "property": "magnetic ground state among collinear orders", "method": {"name": "r²SCAN+U (U = 2.5 eV on Fe)", "program": "dft", "known_error": "On oxides and halides with a U in our tests, it told rightly whether a magnet has a net moment or is an antiferromagnet in 158 of 184, missed measured ordered moments by 0.3 μB on average, and gave an order to 10 of 11 that really have none. Its competing phases and elements may have used any of our builds. Put on one zero, their energies agreed within 0.13 meV per atom in nine of ten, but about one magnetic run in fifty ended in another state."}, "notes": ["The moments are spins alone, and a site's is that within a sphere whose radius is about 0.4 of its atom's shortest bond. That holds only a third to three quarters of a 4d or 5d ion's spin.", "A label such as Ru1 counts that element's sites, in the structure's order."], "caution": "Some of these results are doubtful; see the notes after them.", "structure": {"cell": {"a": 5.739, "c": 14.088}, "sites": [["Ba", "2a", 0, 0, 0], ["Ba", "2b", "1/3", "2/3", 0.1563], ["Ba", "2b", "1/3", "2/3", 0.8423], ["Fe", "2b", "1/3", "2/3", 0.5989], ["Ru", "2a", 0, 0, 0.2486], ["Ru", "2b", "1/3", "2/3", 0.4089], ["O", "6c", 0.163, 0.837, 0.6692], ["O", "6c", 0.1659, 0.8341, 0.329], ["O", "6c", 0.4849, 0.5151, 0.4957]], "relaxed_in": "r²SCAN+U (U = 2.5 eV on Fe)", "starting_structure": "a calculated one from the Alexandria database"}, "values": {"magnetic_order": "antiferromagnetic", "kind_of_order_is_decided_in_this_method": true, "net_moment_μB_per_formula_unit": 0.0, "site_moments_μB": {"Fe": [3.84, -3.84], "Ru1": [1.38, -1.38], "Ru2": [1.33, -1.33], "O1": [0.2, -0.2], "O2": [0.25, -0.25]}, "list_of_orders": [{"order": "the ground state's order (spins opposed in all of the Fe–Ru2 pairs at 2.68 Å, none of the Fe–Ru1 pairs at 3.93 Å and none of the Ru1–Ru2 pairs at 4.01 Å)", "energy_meV_per_magnetic_atom": -15.7}, {"order": "parallel spins on Fe with Ru1 and Ru2 opposed", "energy_meV_per_magnetic_atom": -3.2}, {"order": "spins opposed in half of the Fe–Ru2 pairs at 2.68 Å, half of the Fe–Ru1 pairs at 3.93 Å and none of the Ru1–Ru2 pairs at 4.01 Å", "energy_meV_per_magnetic_atom": -1.4}, {"order": "parallel spins", "energy_meV_per_magnetic_atom": 0}, {"order": "spins opposed in all of the Fe–Ru2 pairs at 2.68 Å, all of the Fe–Ru1 pairs at 3.93 Å and all of the Ru1–Ru2 pairs at 4.01 Å", "energy_meV_per_magnetic_atom": 24}]}, "ground_state": {"method": "r²SCAN+U", "program": "dft", "energy_above_hull_meV_per_atom": 7}, "notes_on_the_results": {"notes": ["By their coarse meshes of k-points, the list's energies can be several meV off.", "The crystal lies 7 meV per atom above another structure of this formula, one from the Materials Project in space group P6_3/mmc.", "Spins are opposed in all of the Fe–Ru2 pairs at 2.68 Å. The spins form (001) layers 2.1 to 2.7 Å apart, three up and three down. The pairs that O bridges at over 140° are Fe–O–Ru at 3.93 Å (176°), all parallel; and Ru–O–Ru at 4.01 Å (180°), all parallel.", "This is the lowest state found from 29 collinear starts. The list's distances and energies, per Fe or Ru atom, are from rougher runs with fewer k-points, on the structure relaxed from parallel spins. With the two compared states relaxed and with the full k-points, this state lies 19.8 meV per Fe or Ru atom below the state that is the list's zero. The list leaves out further states, from +0.1 up.", "The Ru ions lie on a symmetry axis and, by a rough count from the net moment, may have their d level partly filled, and no run started from a Jahn–Teller distortion that alternates from ion to ion. So r²SCAN+U could have missed a gap that needs such a distortion, or an order of the orbitals or charges.", "The electrons with a U may settle in several states, and this is the lowest that a search found in this cell.", "The crystal comes out as a metal with its U, which suits insulators: a U favours moments, and an order of charges or orbitals that would open a gap can be missed.", "The ground state leaves out spin–orbit coupling, which is strong on Ru, and can change or remove the moments, and with them the order and any gap."]}}